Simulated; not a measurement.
{"formula": "Tl2HgSn3Cl8", "space_group": "R3m", "property": "Bader charges", "method": {"name": "r²SCAN+rVV10, with Bader's analysis of the density", "program": "our DFT code", "known_error": "In our tests on over 100 crystals, our DFT code's and VASP's mean charges of an element differed by 0.01 e in the median, and by about 0.3 e at most, in perchlorates, where our DFT code's match a calculation with all the electrons."}, "notes": ["A Bader charge is not an oxidation state: in a salt it's usually smaller, and in an alloy it also counts how the atoms share the space.", "Our own script averages the atoms' charges, and gives any maximum of the density on a bond between two like atoms of a non-metal or metalloid to those atoms.", "The values leave out spin–orbit coupling.", "The remaining notes are on the crystal's structure and ground state.", "Without spin–orbit coupling, the gap in r²SCAN+rVV10 of a halide of Tl or Pb is typically about 10% too narrow.", "With spin–orbit coupling a gap in r²SCAN+rVV10 is usually too narrow, so it needn't be nearer the real one than the gap without."], "values": {"mean_charges_e": {"Tl": 0.74, "Hg": 0.02, "Sn": 1.32, "Cl": -0.68}, "mean_basin_volumes_Å3": {"Tl": 38.5, "Hg": 52.1, "Sn": 22.5, "Cl": 34.2}}, "structure": {"cell": {"a": 7.991, "c": 26.32}, "sites": [["Tl", "3a", 0, 0, 0], ["Tl", "3a", 0, 0, 0.3467], ["Hg", "3a", 0, 0, 0.6366], ["Sn", "9b", 0.1693, 0.8307, 0.8214], ["Cl", "3a", 0, 0, 0.2261], ["Cl", "3a", 0, 0, 0.7644], ["Cl", "9b", 0.1612, 0.8388, 0.0784], ["Cl", "9b", 0.1767, 0.8233, 0.5434]], "relaxed_in": "r²SCAN+rVV10", "starting_structure": "a calculated one from the Alexandria database"}, "ground_state": {"method": "r²SCAN+rVV10", "program": "our DFT code", "energy_above_hull_meV_per_atom": 154, "magnetic_order": "none"}, "notes_on_the_results": {"notes": ["The basins leave out 3% of the cell, where the density is under 0.001 electrons per bohr³."]}, "run_times": {"this_property": ["Our DFT code, r²SCAN+rVV10 single point with Bader charges (14 atoms, 108 k-points): 54 s on 4 vCPUs (Intel Xeon)."]}}